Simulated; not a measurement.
{"formula": "LiBaZr2F11", "space_group": "I4/m", "property": "lattice thermal conductivity", "of": {"temperature_K": 600}, "method": {"name": "the phonons' Boltzmann equation with three-phonon, four-phonon and isotope scattering, and wave-like tunnelling between branches, on forces from r²SCAN", "program": "The DFT code, phono3py 4.13 and FourPhonon 1.3, with our own scripts for the force constants", "known_error": "In our tests near 300 K, some in PBEsol, crystals that were too anharmonic for this method or had imaginary modes came out at 0.3 to 4 times the measured value."}, "notes": ["An element's sites are numbered in the order in which the structure lists them.", "Wavevectors q are in the reciprocal axes of the conventional cell.", "The remaining notes are on the crystal's structure and ground state.", "The gap of a halide in r²SCAN is typically 25 to 35% too narrow, by our tests."], "caution": "Some of these results are doubtful; see the notes after them.", "structure": {"cell": {"a": 8.182, "c": 11.259}, "sites": [["Li", "4d", 0, 0.5, 0.25], ["Ba", "4e", 0, 0, 0.1943], ["Zr", "8h", 0.2145, 0.3618, 0], ["F", "4c", 0, 0.5, 0], ["F", "8h", 0.118, 0.8116, 0], ["F", "16i", 0.0726, 0.2062, 0.3951], ["F", "16i", 0.1104, 0.3246, 0.1642]], "relaxed_in": "r²SCAN", "starting_structure": "a measured one from the Crystallography Open Database"}, "values": {"conductivity_W_per_m_K": null}, "ground_state": {"method": "r²SCAN", "program": "dft", "energy_above_hull_meV_per_atom": 0, "magnetic_order": "none"}, "notes_on_the_results": {"notes": ["The conductivity isn't settled, since at 600 K the calculated widths of its phonons are on average 9.4% of their frequencies, and we trust this perturbation theory only up to 8%. The fitted force constants give no imaginary phonon.", "The solution itself came to 1.41 W/(m K), as a mean over directions. That and the figures below may be far off, and count as no values. In our tests, crystals that were too anharmonic mostly came out at 0.4 to 0.9 times their measured conductivities, but CuI at 4 times. The force constants were fitted to the forces in 48 randomly displaced supercells, with Born charges found by perturbation theory with r²SCAN.", "By direction, the solution came to 1.58 W/(m K) in the plane of a and b, and 1.06 along c.", "The heat capacity is 3.14 MJ/(m³ K). In displacements as large as classical thermal motion's, the cubic forces are 22% of the harmonic ones. The strongest bonds set that figure, which says little of a loosely held atom. Over all the modes, most of which carry little heat, the phonons' widths are on average 9.4% of their frequencies. Four-phonon collisions make 14% of the scattering of those that carry the heat.", "Half of the heat is carried by phonons below 47 cm⁻¹, and nine tenths below 206, in a spectrum that reaches 618. Half is carried by free paths of over 8.6 nm, in modes that hold 0.48% of the heat capacity. Half is carried by phonons that are faster than 2.7 km/s, and half by those that live longer than 2.6 ps. These medians follow whichever modes still carry the heat, so more scattering can raise them.", "By frequency, in steps of 50 cm⁻¹ from zero, the shares of the heat are 55, 28, 4, 2, 2, 1, 1 and 1%, with 5% above 400. By branch, counted from the lowest at each wavevector, the first 6 carry 22, 32, 21, 1, 1 and 1%, and the other 84 together 22%.", "These are the 8 modes with the largest shares of the heat on this mesh of 150 wavevectors, each with its number of equivalent wavevectors, its frequency, speed and lifetime, and their joint share: branch 2 at q = (1/5, 0, 0), ×4, 23 cm⁻¹, 4.2 km/s, 6.3 ps, 7.9%; branch 3 at q = (1/5, 0, 0), ×4, 44 cm⁻¹, 5.2 km/s, 3.7 ps, 7.3%; branch 2 at q = (1/5, 1/5, 0), ×4, 34 cm⁻¹, 4.0 km/s, 6.0 ps, 6.2%; branch 3 at q = (1/5, 0, 1/3), ×8, 56 cm⁻¹, 3.6 km/s, 2.8 ps, 5.2%; branch 2 at q = (1/5, 0, 1/3), ×8, 39 cm⁻¹, 2.9 km/s, 3.9 ps, 4.5%; branch 3 at q = (0, 0, 1/3), ×2, 47 cm⁻¹, 4.5 km/s, 4.8 ps, 4.4%; branch 1 at q = (1/5, 0, 1/3), ×8, 29 cm⁻¹, 2.7 km/s, 4.0 ps, 4.2%; branch 3 at q = (1/5, 1/5, 0), ×4, 59 cm⁻¹, 5.0 km/s, 1.8 ps, 2.9%. The modes nearest Γ also stand for the longer waves that the mesh misses, so their shares, and those of the lowest frequencies, depend on the mesh.", "It would be 8% higher without four-phonon scattering, the same with one isotope of each element, and the same by relaxation times. Tunnelling between modes gives 51% of it, or 0.72 W/(m K), which is left out of the shares of the heat above. Our own correction for the longest sound waves, which phono3py's mesh samples poorly, gives 10% of the conductivity. In grains of 100 nm, whose walls scatter every phonon, it is 1.33 W/(m K), or 94% as much. That includes 0.72 W/(m K) of tunnelling, which was calculated again with the walls' scattering added to the modes' widths. Of the heat in those grains, tunnelling aside, half is carried below 47 cm⁻¹ and nine tenths below 226, and the lowest three branches carry 72%. With tunnelling, the conductivity within such a grain is 1.50 W/(m K) along a, 1.50 along b and 1.01 along c. Tunnelling isn't calculated again for the mean values without four-phonon scattering and with one isotope of each element, but is held at 0.72 W/(m K).", "By the fitted force constants, the lowest optical mode at Γ is 65 cm⁻¹, with 97% of its kinetic energy on F (53% on F3 and 21% on F4); and the lowest mode of the waves that double the cell, at the zone-boundary point q = (0, 0, 1), is 46 cm⁻¹, moving the atoms mostly perpendicular to c, with 36% of its kinetic energy on F (13% on F3 and 12% on F4), 35% on Zr and 28% on Ba. A mode can be low because its atoms are heavy, so these shares needn't show which atom is held most loosely.", "At 600 K its phonons are strongly damped. Heat then also shifts their frequencies, which is left out, and can change the value by a third or more.", "A separate calculation of its harmonic spectrum, by frozen waves, found no imaginary mode at its own wavevectors."]}, "run_times": {"this_property": ["Drawing of randomly displaced supercells: 2 s on 4 vCPUs (AMD EPYC).", "r²SCAN single point, 52 runs: from 6 s (120 atoms, 2 k-points) to 25 s (150 atoms, 2 k-points) on 16 vCPUs (AMD EPYC), summing to 11 min.", "r²SCAN DFPT permittivity and Born charges with their ground state (30 atoms, 3×3×3 k-mesh, further k-points of its own for the field's response): 14 s on 16 vCPUs (AMD EPYC).", "phono3py and FourPhonon, phonon Boltzmann transport with three-phonon scattering and randomly sampled four-phonon processes, after a fit of force constants to given forces (30 atoms, 150 three-phonon q-points): 3.7 min on 16 vCPUs (Intel Xeon).", "Together these used 4.1 vCPU-hours."]}}